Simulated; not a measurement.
{"formula": "SrCo6As4", "space_group": "P-6m2", "property": "relaxed structure and formation energy", "method": {"name": "r²SCAN", "program": "dft", "known_error": "On magnetic metals in our tests, it missed measured formation enthalpies by 0.08 eV per atom and volumes by 2% on average. Its competing phases and elements may have used any of our builds. Put on one zero, their energies agreed within 0.13 meV per atom in nine of ten, but about one magnetic run in fifty ended in another state."}, "notes": ["A learned potential took the relaxation's first steps, and DFT finished it. No distortion of lower symmetry was looked for, except any that an order of spins or orbitals brings, so the crystal may be unstable against one.", "The hull is built from a list of measured and predicted phases of these elements, in the same method. Most of those were relaxed by a learned potential and then loosely by DFT, which in a few left the potential's cell as it was.", "In our tests the cohesive energies of 22 transition metals missed by 0.4 eV per atom on average, and a compound carries its elements' errors in proportion.", "The states at the Fermi level are averaged over about 0.1 eV.", "A label such as Co1 counts that element's sites, in the structure's order.", "Our list of phases has no other structure of this formula, so none was compared.", "r²SCAN puts the magnetic metals Cr, Fe and Co too low in energy beside many of their compounds, so one that has been made can seem unstable, most of all where that element is among its competing phases. In our tests, the formation energies of CoSb, Co₂P, Zr₂Co, HfCo₂, FeGe, FeSi and Cr₃Si lay about 0.1 to 0.2 eV per atom above measured ones, but those of Pt's alloys with Cr or Fe (CrPt₃, FePt, FePt₃ and Fe₃Pt) lay about as far below.", "r²SCAN can give a metal moments that are too large, or that the real one lacks, and can choose the wrong order."], "structure": {"cell": {"a": 6.846, "c": 3.767}, "sites": [["Sr", "1a", 0, 0, 0], ["Co", "3j", 0.5392, 0.4608, 0], ["Co", "3k", 0.2092, 0.7908, 0.5], ["As", "1c", "1/3", "2/3", 0], ["As", "3k", 0.8115, 0.1885, 0.5]], "relaxed_in": "r²SCAN", "before_relaxation": {"source": "a calculated one from the Open Quantum Materials Database", "space_group": "P-6m2", "cell": {"a": 6.864, "c": 3.694}, "sites": [["Sr", "1a", 0, 0, 0], ["Co", "3j", 0.5365, 0.4635, 0], ["Co", "3k", 0.2071, 0.7929, 0.5], ["As", "1c", "1/3", "2/3", 0], ["As", "3k", 0.8085, 0.1915, 0.5]]}}, "values": {"formation_energy_eV_per_atom": -0.221, "energy_above_hull_meV_per_atom": 131, "cohesive_energy_eV_per_atom": 4.01, "band_gap_eV": 0.0, "states_at_fermi_level_per_eV_per_atom": 0.57, "unenhanced_sommerfeld_coefficient_mJ_per_K2_per_mol_of_atoms": 1.34, "density_g_per_cm3": 8.05, "volume_Å3_per_atom": 13.9, "magnetic_order": "antiferromagnetic", "kind_of_order_is_decided_in_this_method": true, "net_moment_μB_per_formula_unit": 0.0, "dimensions_of_bonding": 3, "is_polar": false, "nearest_neighbours_Å": {"Co–As": 2.37, "Sr–As": 2.92}, "neighbours": {"Sr": "6 As at 2.92 Å [SrAs₆ trigonal prism]", "Co1": "5 As (1 at 2.44 and 4 at 2.49 Å) and 6 Co (2 at 2.62 and 4 at 2.84 Å)", "Co2": "4 As (2 at 2.37 and 2 at 2.39 Å) and 6 Co (2 at 2.55 and 4 at 2.84 Å) [CoAs₄ tetrahedron, angles 104 to 111°]", "As1": "9 Co (6 at 2.39 and 3 at 2.44 Å)", "As2": "6 Co (2 at 2.37 and 4 at 2.49 Å) and 2 Sr at 2.92 Å"}, "shortest_distances_of_other_pairs_Å": {"Sr–Co": 3.11, "Sr–Sr": 3.77}, "lowest_mixture_of_other_formulas": [{"formula": "SrCo2As2", "space_group": "I4/mmm", "share_of_atoms": 0.455, "formation_energy_eV_per_atom": -0.608, "structure_is_from": "the Materials Project"}, {"formula": "CoAs2", "space_group": "P2_1/c", "share_of_atoms": 0.273, "formation_energy_eV_per_atom": -0.277, "structure_is_from": "the Materials Project"}, {"formula": "Co", "share_of_atoms": 0.273}], "energy_above_that_mixture_meV_per_atom": 131}, "notes_on_the_results": {"notes": ["Through its 6 As, Sr shares faces with 2 Sr, edges with 12 Co, and corners with 12 Co. Through its 5 As, Co1 shares edges with 2 Sr and 8 Co, and corners with 4 Sr and 12 Co (Co–As–Co 120 to 135°). Through its 4 As, Co2 shares edges with 2 Sr and 6 Co, and corners with 14 Co (Co–As–Co 104 to 144°).", "The formation energy is relative to fcc Sr (ferromagnetic in r²SCAN, unlike the real metal; the moments lower that metal by about 8 meV per Sr atom), ferromagnetic fcc Co (lower in r²SCAN than its usual form) and black As (not its usual form).", "The relaxed crystal is itself among the listed phases, one built by analogy."]}, "run_times": {"relaxation_and_ground_state": ["The learned potential PET-OMat, first guess at the structure, which DFT may not use (11 atoms): 7 s on 4 vCPUs (AMD EPYC).", "r²SCAN single point, 5 runs (11 atoms): from 16 s (396 k-points, light settings) to 46 s (528 k-points, spin-polarised, light settings) on 4 vCPUs (Intel Xeon), summing to 2.6 min.", "r²SCAN single point, 17 runs (spin-polarised): from 14 s (11 atoms, 396 k-points, light settings) to 5.6 min (44 atoms, 132 k-points, light settings) on 16 vCPUs, summing to 19 min.", "r²SCAN relaxation, 6 runs (spin-polarised): from 27 s (11 atoms, 360 k-points, 6 steps) to 6.1 min (22 atoms, 180 k-points, 10 steps) on 16 vCPUs, summing to 13 min.", "r²SCAN single point, with its SCF unconverged (11 atoms, 396 k-points, spin-polarised, light settings): 8.0 min on 4 vCPUs (Intel Xeon).", "r²SCAN single point (11 atoms, 396 k-points, spin-polarised, light settings): 2.1 min on 16 vCPUs (AMD EPYC).", "r²SCAN single point with band energies (22 atoms, 416 k-points, bands at 150 k-points, spin-polarised): 99 s on 16 vCPUs (AMD EPYC).", "Together these used 10 vCPU-hours."]}}